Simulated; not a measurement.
{"formula": "V3Co2Pt3", "space_group": "Pmmm", "property": "a calculation that gave no result", "of": {"calculation": "small strains"}, "method": {"name": "small strains, for the crystal as relaxed in r²SCAN", "program": "The DFT code for the ground state"}, "notes": ["The remaining notes are on the crystal's structure and ground state.", "r²SCAN puts the magnetic metals Cr, Fe and Co too low in energy beside many of their compounds, so one that has been made can seem unstable, most of all where that element is among its competing phases.", "r²SCAN can give a metal moments that are too large, or that the real one lacks, and can choose the wrong order."], "structure": {"cell": {"a": 3.764, "b": 3.772, "c": 7.486}, "sites": [["V", "1a", 0, 0, 0], ["V", "2s", 0.5, 0, 0.2438], ["Co", "2r", 0, 0.5, 0.2496], ["Pt", "1c", 0, 0, 0.5], ["Pt", "1f", 0.5, 0.5, 0], ["Pt", "1h", 0.5, 0.5, 0.5]], "relaxed_in": "r²SCAN", "starting_structure": "a calculated one from the Alexandria database"}, "ground_state": {"method": "r²SCAN", "program": "dft", "energy_above_hull_meV_per_atom": 141, "magnetic_order": "antiferromagnetic"}, "notes_on_the_results": {"notes": ["A strained cell's electrons did not reach self-consistency."]}, "run_times": {"this_calculation": ["r²SCAN relaxation in a fixed cell for the elastic constants, 7 runs (16 atoms, 567 k-points, spin-polarised): from 80 s (3 steps) to 6.0 min (5 steps) on 16 vCPUs, summing to 24 min.", "r²SCAN relaxation in a fixed cell for the elastic constants, with its SCF unconverged, 4 runs (16 atoms, 567 k-points, spin-polarised): 6.3 to 36 min each on 16 vCPUs, summing to 1.7 h.", "Together these used 34 vCPU-hours."]}}